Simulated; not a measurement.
{"property": "migration barrier of a dopant or an impurity", "host": "Sc2O3", "host_structure": "bixbyite", "guest": "Fe", "defect": "interstitial Fe", "charge": 3, "unpaired_electrons": 5, "choice_of_charge": "A rough first look in r²SCAN tried the charges +3, +2, +1 and 0. This one was taken as the lowest of those over part of the gap. It needn't be the stable one at a given Fermi level.", "definition": "The highest point of the lowest path that was found on which the guest can travel without end in at least one direction, counted from the defect's lowest form (a form is a relaxed local minimum), at a fixed charge and spin. As for diffusion in equilibrium, the path needn't pass through that form, though a guest that starts there has to get out of it first. The guest may take a host atom's site while that atom stays beside it (within 3.3 Å for the lowest form, unless the path has a lower one, and about 4.7 Å on the way, or 0.3 Å more in the larger cell). It leaves out the energy to form the defect, and any trapping at others.", "method": "Plane-wave PAW DFT in our DFT code, on the host's r²SCAN lattice, with the supercell fixed and all atoms free. Forms were relaxed from many starts and joined by climbing-image elastic bands, in r²SCAN at 420 eV, in 80 sites with one mean-value k-point. The search then went on from its low forms and hops in 320 sites with the Γ point. In all it took 306 relaxations and 200 bands in r²SCAN. r²SCAN's barrier is from single points on the deciding structures, at 520 eV with one mean-value k-point. HSE06's adds to each of those the change from r²SCAN to HSE06 in the 80-site cell, where both relaxed the forms and the bands. HSE06 had no search of its own. The number of unpaired electrons was held, and a path on which it changes could be lower. A charged cell has a uniform background, and no correction, which would nearly cancel in a barrier. There is no zero-point, thermal, spin–orbit or added dispersion term.", "known_errors": "Against measured barriers of interstitials, r²SCAN missed 13 in covalent semiconductors, mostly silicon, by 0.11 eV on average (at worst 0.75 too low); 5 of H, Li and He in TiO₂, SnO₂ and In₂O₃ by 0.42 eV on average (at worst 1.15 too low); and 10 loosely measured ones, most in nitrides, by 0.43 eV on average (at worst 1.15 too low). HSE06 did about as well. None was of a halogen or in HfO₂, ZrO₂ or Al₂O₃, and a measured barrier can include trapping or be along a harder direction. The search can miss a lower form or path. A second one, with other random starts and twice the effort, moved 3 of 97 barriers by over 0.1 eV. VASP, on the same structures, came within 0.02 eV of 18 r²SCAN barriers of closed-shell defects in hosts with a gap, on average, and 0.11 at worst.", "migration_barrier_eV": {"r2SCAN": 1.48, "HSE06": 1.6}, "r2SCAN_barrier_is_for_travel": "in all three dimensions", "directions": {"about": "These are r²SCAN's as relaxed, and those by extent count from form A. Directions and planes are in the conventional cell, and stand for their equivalents, which together may span more dimensions than one path does. All but the lowest had a lighter search, and so are upper bounds.", "r2SCAN_barriers_by_extent_of_travel_eV": {"in all three dimensions": 1.49}}, "path": {"about": "Structures and energies here are r²SCAN's as relaxed, before the final single points, and energies count from form A. A letter stands for all of a form's copies by symmetry, and a hop may be taken either way. Up to five of the lowest forms are listed, with those on the path. Other atoms than those named may lie well off their sites.", "forms": {"A": {"r2SCAN_energy_eV": 0.0, "is": "Fe between the sites. Nearest to the guest are 6 O at 1.98 to 2.12 Å."}, "B": {"r2SCAN_energy_eV": 0.29, "is": "Fe between the sites. Nearest to the guest are 6 O at 2.03 Å."}, "C": {"r2SCAN_energy_eV": 0.36, "is": "Fe between the sites. Nearest to the guest are 4 O at 1.83 to 1.91 Å."}, "D": {"r2SCAN_energy_eV": 0.52, "is": "Fe 0.6 Å from a site of Sc, with a displaced Sc atom 2.7 Å from it. Nearest to the guest are 3 O at 1.87 Å."}, "E": {"r2SCAN_energy_eV": 0.65, "is": "Fe 0.4 Å from a site of Sc, with a displaced Sc atom 2.6 Å from it. Nearest to the guest are 4 O at 1.87 to 2.06 Å and 1 O at 2.29 Å."}}, "hops": [{"hop": 1, "between": ["C", "A"], "largest_moves": "Fe by 2.0 Å", "r2SCAN_energies_along_it_eV": [0.36, 0.78, 1.49, 0.94, 0.23, 0.0], "is_the_highest": true}], "a_sequence_of_hops_that_repeats": [1, 1], "at_the_highest_saddle": "Nearest to the guest are 3 O at 1.78 to 1.81 Å."}, "other_spins_with_energies_over_this_lowest_form": [{"unpaired_electrons": 1, "lowest_form_eV": {"r2SCAN": 0.04, "HSE06": 0.37}, "top_of_its_path_eV": {"r2SCAN": 2.21, "HSE06": 2.59}}, {"unpaired_electrons": 3, "lowest_form_eV": {"r2SCAN_in_the_smaller_cell": 0.3}, "top_of_its_path_eV": {"r2SCAN_in_the_smaller_cell": 1.44}}], "r2SCAN_as_relaxed_by_sites_in_the_supercell_eV": {"80": 1.37, "320": 1.49, "80, for the larger cell's form and saddle": 1.37}, "structures": {"about": "The cells are the host's r²SCAN ones. The atoms are those within 4.5 Å of the guest, in Å from it, as r²SCAN relaxed them. The saddle needn't lie beside the lowest form.", "space_group": "Ia-3 (206)", "conventional_cell_ang": [[9.835, 0.0, 0.0], [0.0, 9.835, 0.0], [0.0, 0.0, 9.835]], "supercell_ang": [[-9.835, 9.835, 9.835], [9.835, -9.835, 9.835], [9.835, 9.835, -9.835]], "lowest_form": ["Fe 0.00 0.00 0.00", "O -1.98 0.05 -0.10", "O 0.10 -1.98 -0.05", "O 0.05 0.10 1.98", "O 0.11 2.10 0.20", "O -0.20 0.11 -2.10", "O 2.10 -0.20 -0.11", "Sc -1.50 -1.50 1.50", "Sc -1.33 1.78 -1.41", "Sc 1.41 -1.33 -1.78", "Sc 1.78 1.41 1.33", "O -2.55 -2.66 0.26", "O -2.66 -0.26 2.55", "O -0.26 -2.55 2.66", "O 0.14 2.81 -2.44", "O 2.44 0.14 -2.81", "O 2.81 2.44 -0.14", "Sc -3.31 1.27 1.22", "Sc -1.22 -3.31 -1.27", "Sc 1.27 -1.22 3.31", "O -2.60 2.77 -0.12", "O 0.12 -2.60 -2.77", "O 2.77 0.12 2.60", "Sc -3.70 -1.24 -0.91", "Sc -1.23 0.91 3.71", "Sc 0.91 -3.71 1.24", "Sc 1.29 3.72 -0.92", "Sc 3.72 0.92 -1.29", "Sc 0.92 1.29 -3.72", "Sc -1.22 3.72 1.22", "Sc -1.22 -1.22 -3.72", "Sc 3.73 -1.22 1.22", "O -2.13 2.41 2.58", "O -2.58 -2.13 -2.41", "O 2.41 -2.58 2.13"], "highest_saddle": ["Fe 0.00 0.00 0.00", "O 0.36 1.50 0.88", "O 0.57 -0.92 -1.44", "O -1.56 -0.50 0.78", "Sc 2.35 0.69 -0.83", "Sc -1.11 -2.30 -0.65", "O 0.90 1.72 -1.87", "Sc -0.70 0.54 2.58", "O 2.62 -0.70 0.70", "O -1.75 1.77 -1.42", "Sc -0.67 0.47 -2.76", "O -2.10 -0.89 -1.92", "O 0.48 -3.05 0.36", "Sc -0.30 3.05 -0.56", "O 0.86 -0.79 2.98", "Sc -3.18 0.46 -0.59", "Sc 1.79 -2.32 1.91", "O 3.16 1.98 0.45", "Sc 1.84 2.64 1.99", "O 3.34 -0.56 -1.96", "O -2.21 -3.18 0.81", "Sc 1.88 -1.69 -3.10", "O 0.52 1.90 3.51", "O -1.84 -0.91 3.47", "Sc -3.14 -1.67 1.97", "O -2.22 1.79 3.05", "O 0.45 -0.50 -4.15", "O 0.88 4.10 0.85", "O -1.81 4.01 0.39", "O -4.01 1.74 0.83", "O -4.34 -0.94 0.41", "Sc 3.93 -2.03 -0.56", "O -1.79 -3.65 -1.89"]}, "warnings_in_any_run_including_those_set_aside": {"cutoff_below_recommended": "The cutoff of 420 eV is below the recommended 500 eV.", "changed_orbitals": "An atom's p, d or f electrons moved to other orbitals or atoms between two SCF runs.", "changed_spin": "The magnetic moment of an atom or the cell changed by 0.4 Bohr magnetons between two SCF runs.", "lost_moment": "An atom or the cell lost its initial magnetic moment.", "neb_electronic_states": "The barrier may be based on energies from two different electronic states.", "neb_end_point": "The last end point is at least 1.230 eV higher than another geometry on the same side of the energy maximum, so the barrier from this end point is underestimated.", "band_order_not_read": "Two electronic states cross at the path's highest point.", "barrier_in_doubt": "The path is highest at an end point, so it has no barrier, to the accuracy of force_tolerance."}, "run_times": ["a first look at one charge, with several r²SCAN relaxations side by side, in our DFT code (81 atoms): 505 s on 16 vCPUs (AMD EPYC).", "a stretch of the search, which is many r²SCAN relaxations and elastic bands, in our DFT code, 8 runs (81 atoms): 2,498 to 7,299 s each on 16 vCPUs (AMD EPYC).", "a stretch of the search, which is many r²SCAN relaxations and elastic bands, in our DFT code, 6 runs (81 to 321 atoms): 1,165 to 10,310 s each on 32 vCPUs (AMD EPYC).", "r²SCAN single point, in our DFT code, 10 runs (81 atoms): 15 to 44 s each on 16 vCPUs (AMD EPYC).", "r²SCAN single point, at the higher cutoff and on the finer mesh, in our DFT code, 5 runs (321 atoms): 259 to 554 s each on 16 vCPUs (AMD EPYC).", "relaxations in r²SCAN and then in HSE06, in our DFT code, 2 runs (81 atoms): 179 to 234 s each on 16 vCPUs (AMD EPYC).", "elastic bands in r²SCAN and then in HSE06, with their ends' relaxations, in our DFT code, 3 runs (81 atoms): 515 to 2,506 s each on 16 vCPUs (AMD EPYC).", "HSE06 single point, in our DFT code, 2 runs (81 atoms): 120 to 182 s each on 16 vCPUs (AMD EPYC)."]}